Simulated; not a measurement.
{"formula": "La3CuAu2", "space_group": "Cmmm", "property": "electric field gradients and quadrupole couplings", "method": {"name": "r²SCAN", "program": "dft", "known_error": "These runs use's own PAW data, which differ from the ground state's."}, "notes": ["The gradients are for atoms at rest. Vzz is the tensor's principal value of largest size. A coupling is the size of eQVzz/h, for the isotope's tabulated quadrupole moment Q (Stone, IAEA, INDC(NDS)-0833, 2021). A site's number counts its element's sites in the structure's order.", "Spin–orbit coupling is left out, which can move the gradients at and beside Au. In our tests it moved some heavy elements' by next to nothing, and Bi's in Bi₂Se₃ by over half."], "caution": "Some of these results are doubtful; see the notes after them.", "values": {"sites": {"La1": {"Vzz_1e21_V_per_m2": 3.82, "asymmetry": 0.2, "isotope": "139La", "quadrupole_coupling_size_MHz": 19.0, "highest_NQR_line_MHz": 4.06}, "La2": {"Vzz_1e21_V_per_m2": -1.5, "asymmetry": 0.81, "isotope": "139La", "quadrupole_coupling_size_MHz": 7.45, "highest_NQR_line_MHz": 1.48}, "Cu": {"Vzz_1e21_V_per_m2": 1.03, "asymmetry": 0.65, "isotope": "63Cu", "quadrupole_coupling_size_MHz": 5.46, "highest_NQR_line_MHz": 2.91}, "Au": {"Vzz_1e21_V_per_m2": 2.46, "asymmetry": 0.33, "Vzz_axis": "along c", "isotope": "197Au", "quadrupole_coupling_size_MHz": 32.6, "highest_NQR_line_MHz": 16.6}}}, "structure": {"cell": {"a": 5.285, "b": 15.81, "c": 3.749}, "sites": [["La", "2a", 0, 0, 0], ["La", "4i", 0, 0.3366, 0], ["Cu", "2c", 0.5, 0, 0.5], ["Au", "4j", 0, 0.1653, 0.5]], "relaxed_in": "r²SCAN", "starting_structure": "a calculated one from the Alexandria database"}, "ground_state": {"method": "r²SCAN", "program": "dft", "energy_above_hull_meV_per_atom": 66, "magnetic_order": "none"}, "notes_on_the_results": {"notes": ["At Au, a coarser mesh of k-points changes the gradient by 8%.", "By Löwdin's projections in the DFT code, Au's d orbitals hold 9.58 electrons, and dxy + dx²−y² − (dxz + dyz)/2 − dz² is 0.00, with z along the axis of Vzz. These counts move charge from anions to cations, so they compare only between sites with like neighbours, and to about 0.03 electron. A positive imbalance makes Vzz more positive, but uneven p orbitals, which aren't counted, often outweigh it.", "The gradient at Au is less sure than the known error says. Those of linear gold(I) were 11 to 38% too small, and those of square-planar gold(III) up to 1.9 mm/s off, most of all where the measured one is near zero.", "At La1, La2 and Cu, a coarser mesh of k-points may change the gradient by up to a quarter, or by 0.04 × 10²¹ V/m² where it is small.", "Where the asymmetry is near 1, Vzz's sign and axis say little."]}, "run_times": {"this_property": ["r²SCAN single point with electric field gradients (6 atoms, 2,688 k-points): 2.9 min on 4 vCPUs (Intel Xeon).", "r²SCAN single point with electric field gradients on a coarser k-mesh as a check (6 atoms, 1,188 k-points): 26 s on 4 vCPUs (Intel Xeon).", "r²SCAN single point (6 atoms, 560 k-points): 27 s on 4 vCPUs (AMD EPYC).", "Together these used 15 vCPU-minutes."]}}